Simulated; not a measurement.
{"formula": "Cd4As2Br3", "space_group": "Pa-3", "property": "relaxed structure and ground state", "method": {"name": "optB86b-vdW", "program": "VASP 6.6.1", "in_general": "The crystal is relaxed with density functional theory in VASP, a plane-wave PAW code, using optB86b-vdW, a nonlocal van der Waals functional, with spin. DFT starts from a learned potential's guess (PET-MAD or PET-OMat) where that lies near the starting structure, and from the starting structure too where the guess goes far. A few collinear magnetic orders are tried wherever a moment survives, and the relaxation keeps the starting symmetry unless such an order lowers it. All this is at 0 K, for perfectly ordered crystals, without zero-point energy, spin–orbit coupling or a Hubbard U. VASP gives the energies, forces and stresses, and our own optimiser moves the atoms and the cell, with the stress corrected for the finite cutoff."}, "structure": {"cell": {"a": 12.684}, "sites": [["Cd", "8c", 0.2187, 0.2187, 0.2187], ["Cd", "24d", 0.0131, 0.7487, 0.4753], ["As", "8c", 0.1011, 0.1011, 0.1011], ["As", "8c", 0.4451, 0.4451, 0.4451], ["Br", "24d", 0.0672, 0.7393, 0.6898]], "relaxed_in": "optB86b-vdW", "starting_structure": "a measured one from the Crystallography Open Database", "before_relaxation": {"space_group": "Pa-3", "cell": {"a": 12.625}, "sites": [["Cd", "8c", 0.2197, 0.2197, 0.2197], ["Cd", "24d", 0.0124, 0.7491, 0.4737], ["As", "8c", 0.1024, 0.1024, 0.1024], ["As", "8c", 0.4452, 0.4452, 0.4452], ["Br", "24d", 0.0683, 0.738, 0.6875]]}}, "values": {"volume_Å3_per_atom": 28.34, "density_g_per_cm3": 5.46, "formation_energy_eV_per_atom": -0.481, "band_gap_eV": 1.0, "least_direct_gap_eV": 1.0, "magnetic_order": "none"}, "measured": ["Measured at 150 K: a = 12.625 Å (Kars et al., Acta Crystallographica E, 2014; COD 2239407). The relaxed volume is 1.4% larger. In the measured cell, the relaxed fractional coordinates put every atom within 0.04 Å of its measured place."], "notes_on_the_results": {"notes": ["Relaxed Cd₄As₂Br₃: space group Pa-3, 72 atoms in the primitive cell, 28.34 Å³ per atom, 5.46 g/cm³", "Neighbours: Cd1 has 1 As at 2.58 Å and 3 Br at 2.79 Å [CdAsBr₃, with angles of 88 and 127°]. Cd2 has 2 As at 2.56 and 2.58 Å and 2 Br at 2.81 and 3.01 Å [CdAs₂Br₂, with angles of 86 to 140°]. As1 has 4 Cd (3 at 2.56 and 1 at 2.58 Å). As2 has 1 As at 2.41 Å and 3 Cd at 2.58 Å. Br has 3 Cd (1 at 2.79, 1 at 2.81 and 1 at 3.01 Å). The shortest Cd–Cd distance is 3.85 Å.", "Formation energy: −0.481 eV per atom, from hcp Cd (space group P6_3/mmc), grey As (space group R-3m) and solid Br₂ (space group Cmce).", "Magnetism: no moments survive from a start with parallel spins.", "Band gap (optB86b-vdW): 1.00 eV, direct, at Γ."]}, "run_times": {"this_calculation": ["The learned potential PET-MAD, first guess at the structure, which DFT may not use (72 atoms): 17 s on 4 vCPUs (AMD EPYC).", "VASP, optB86b-vdW single point, 2 runs (72 atoms): 15 min (4 k-points, spin-polarised, light settings) and 20 min (3×3×3 k-mesh) on 32 vCPUs.", "The learned potential PET-OMat, finite-difference Hessian to precondition DFT's relaxation (72 atoms): 12 s on 4 vCPUs (AMD EPYC).", "VASP, optB86b-vdW relaxation (72 atoms, 2×2×2 k-mesh, 4 steps): 64 min on 32 vCPUs (Intel Xeon).", "VASP, optB86b-vdW single point with band energies (72 atoms, 2×2×2 k-mesh, bands at 8 k-points): 44 min on 32 vCPUs (Intel Xeon).", "Together these used 76 vCPU-hours."]}}